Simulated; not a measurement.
{"material": "amorphous Ge₄₄In₁₁Se₂₆Te₁₉", "family": "selector and phase-change alloys", "design": {"base": "Ge", "second": "Se", "second_percent": 26, "third": "In", "third_percent": 11, "fourth": "Te", "fourth_percent": 19}, "nominal_atomic_percent": {"Ge": 44.0, "In": 11.0, "Se": 26.0, "Te": 19.0}, "method": "One cell of this glass, which learned potentials quenched from the melt and DFT then relaxed. One cell's values scatter about the glass's. The melts were cooled under a load, which was chosen to bring six trial glasses near their measured densities. So fast a quench leaves more disorder than a real glass has, and the composition may really crystallise or unmix. VASP then calculated the cells in r²SCAN+rVV10 at one k-point, without spin. A learned potential proposes how the ions follow a strain or a field, and directions in which it slides are pinned. That can leave one cell's modulus a fifth too high. The moduli are Voigt's averages, an upper bound. Neighbours are counted within 0.4 Å of the sum of their covalent radii but not across four-membered rings, and their means are over the atoms. The mean bond length averages each kind of bond's median. The formation energy is from the elements' crystals and molecules, with no correction. The electrons' responses are plain r²SCAN's. The spectrum is of independent electrons on a finer mesh, with the empty bands raised by HSE06's shift. Tauc's line is fitted where α is 100,000 to 400,000 per cm. The index is at 1550 nm, from that spectrum alone. The index leaves out the defects' absorption, below the Tauc gap or under 0.25 eV in r²SCAN. A nearly gapless cell's index can be a fifth from the others'.", "check_against_measurements": {"summary": "Against measurements on chalcogenide films and glasses, this method's mean error, and its root-mean-square error in a change, were: density 3% low and 4% (32 cases, and 1 with no value); Young's modulus 14% low and 20% (32 cases); index 7% high and 11% (18 cases); dielectric constant κ 4% high and 24% (8 cases, and 2 with no value); Tauc gap 22% low and 29% (27 cases). Over amorphous materials of all sorts, they were 1% high and 2% for 50 bond lengths, and 1% high and 13% for 53 coordination numbers. Between like materials the Tauc gap did no better than predicting no change. There were too few cases to judge dielectric constant κ. No formation energy or thermal conductivity was compared.", "properties": {"density": {"bar": "met", "least_change_taken_as_resolved": "10%"}, "Young's modulus": {"bar": "missed, with an error in a change of 20%, against a bar of 13% and 44% for predicting no change", "least_change_taken_as_resolved": "22%"}, "refractive index": {"bar": "missed, with an error in a change of 11%, against a bar of 3.5% and 22% for predicting no change", "least_change_taken_as_resolved": "13%"}, "mean bond length": {"bar": "missed, with an error in a change of 2.7% among films, against a bar of 2% and 22% for predicting no change", "least_change_taken_as_resolved": "4%"}, "mean coordination number": {"bar": "missed, with an error in a change of 13% (15% among films), against a bar of 10% and 69% for predicting no change", "least_change_taken_as_resolved": "17%"}}, "failed": {"Tauc gap, between like materials": "an error in a change of 29%, against a bar of 9% and 24% for predicting no change"}}, "atoms_in_the_cell": {"Ge": 44, "In": 10, "Se": 26, "Te": 19}, "density_g_per_cm3": 5.348, "youngs_modulus_gpa": 37.816, "mean_coordination": 3.354, "mean_bond_length_angstrom": 2.628, "formation_energy_ev_per_atom": -0.102, "bulk_modulus_gpa": 28.861, "shear_modulus_gpa": 14.753, "failures": [], "structure_from_the_learned_potential": {"cubic_cell_side_angstrom": 14.028, "positions_angstrom": {"Ge": [[11.118, 9.106, 3.26], [13.538, 12.162, 2.787], [4.295, 3.035, 12.365], [10.762, 3.449, 4.356], [11.003, 11.013, 7.018], [0.552, 10.463, 12.088], [13.304, 12.699, 9.357], [3.108, 9.875, 3.781], [9.128, 1.446, 6.842], [3.509, 0.783, 12.021], [4.498, 0.771, 7.249], [12.751, 7.715, 6.598], [9.77, 0.149, 13.075], [0.017, 9.812, 6.214], [7.857, 1.925, 9.268], [1.153, 10.995, 9.674], [8.757, 11.827, 10.063], [8.817, 1.383, 2.839], [13.65, 1.882, 4.495], [12.31, 3.094, 6.241], [5.689, 7.151, 2.884], [0.661, 10.208, 3.828], [12.724, 4.626, 0.837], [7.733, 3.47, 3.621], [1.886, 2.836, 4.275], [3.357, 0.224, 9.611], [2.738, 13.785, 2.735], [13.564, 6.527, 4.537], [5.46, 2.923, 4.334], [1.838, 9.46, 7.784], [3.693, 2.078, 2.734], [3.806, 9.79, 6.198], [10.756, 8.861, 5.809], [13.195, 12.1, 6.87], [4.62, 8.228, 9.466], [3.008, 3.143, 0.497], [13.731, 13.47, 4.849], [7.192, 9.107, 2.185], [4.588, 4.266, 6.457], [10.364, 1.718, 0.981], [10.365, 4.133, 11.079], [10.938, 11.862, 13.432], [7.211, 0.407, 12.409], [12.701, 6.453, 8.908]], "In": [[0.592, 3.034, 10.071], [6.677, 7.508, 12.482], [10.785, 9.481, 12.07], [0.933, 13.12, 0.762], [6.499, 12.653, 3.942], [7.099, 9.829, 6.894], [8.812, 7.311, 9.297], [8.383, 5.227, 1.757], [1.842, 6.436, 11.854], [4.444, 10.936, 12.621]], "Se": [[8.781, 7.769, 6.529], [6.842, 13.709, 10.053], [6.307, 0.863, 5.353], [5.031, 13.629, 13.439], [7.399, 13.888, 1.74], [1.552, 1.384, 13.387], [9.421, 7.239, 11.948], [2.115, 13.138, 4.996], [3.516, 8.1, 2.26], [6.105, 5.985, 0.604], [2.124, 10.841, 13.917], [10.497, 5.253, 8.696], [8.732, 3.938, 5.758], [7.381, 9.761, 9.648], [0.97, 0.604, 9.162], [3.035, 4.194, 10.643], [11.491, 1.486, 7.743], [11.701, 5.525, 3.378], [10.082, 3.956, 0.134], [13.178, 12.476, 12.651], [5.241, 7.941, 6.366], [5.572, 2.756, 8.309], [5.238, 11.695, 6.477], [8.019, 10.505, 4.011], [3.991, 8.226, 12.039], [2.768, 2.526, 6.562]], "Te": [[8.836, 12.368, 7.442], [12.983, 1.986, 1.832], [6.912, 3.07, 12.109], [13.396, 8.225, 12.613], [6.278, 6.074, 9.955], [11.676, 9.756, 9.275], [7.041, 10.191, 13.656], [12.981, 4.395, 11.871], [0.073, 4.466, 7.599], [4.363, 11.716, 2.349], [3.713, 11.644, 9.913], [2.186, 7.045, 8.762], [10.15, 0.162, 4.661], [9.527, 7.927, 1.485], [13.603, 8.229, 2.462], [1.69, 5.393, 0.568], [11.041, 11.624, 2.17], [1.95, 5.456, 4.258], [10.599, 1.203, 10.855]]}}, "structure_relaxed_by_dft": {"cubic_cell_side_angstrom": 13.992, "positions_angstrom": {"Ge": [[10.993, 9.485, 3.271], [13.401, 12.193, 2.682], [4.229, 2.825, 12.305], [10.74, 3.336, 4.429], [10.909, 10.784, 6.992], [0.592, 10.416, 12.024], [13.267, 12.691, 9.279], [2.994, 9.874, 3.757], [9.073, 1.441, 6.851], [3.229, 0.619, 12.049], [4.502, 0.822, 7.247], [12.62, 7.669, 6.592], [9.691, 0.272, 12.99], [13.981, 9.689, 6.13], [7.877, 1.916, 9.312], [1.206, 11.001, 9.625], [8.637, 11.891, 10.066], [8.951, 1.377, 2.722], [13.632, 1.825, 4.706], [12.315, 3.173, 6.307], [5.689, 7.17, 2.925], [0.52, 10.132, 3.717], [12.489, 4.746, 1.227], [7.811, 3.411, 3.576], [1.89, 2.713, 4.364], [3.361, 0.245, 9.598], [2.795, 13.697, 2.664], [13.362, 6.53, 4.466], [5.499, 2.916, 4.234], [1.789, 9.402, 7.757], [3.68, 2.062, 2.714], [3.718, 9.802, 6.159], [10.578, 8.68, 5.671], [13.092, 11.947, 6.822], [4.738, 8.179, 9.449], [3.001, 3.16, 0.488], [13.645, 13.365, 4.833], [7.184, 9.127, 2.179], [4.865, 4.292, 6.4], [10.636, 1.641, 0.921], [10.389, 4.139, 11.063], [10.94, 12.026, 13.137], [7.066, 0.209, 12.413], [12.733, 6.461, 8.922]], "In": [[0.585, 2.98, 10.013], [6.764, 7.468, 12.449], [10.768, 9.441, 12.208], [0.972, 13.079, 0.735], [6.58, 12.645, 3.92], [7.02, 9.773, 6.994], [9.043, 7.472, 9.325], [8.442, 5.31, 1.818], [1.937, 6.351, 11.763], [4.443, 10.887, 12.59]], "Se": [[8.641, 7.67, 6.624], [6.745, 13.696, 9.88], [6.227, 0.866, 5.348], [4.795, 13.505, 13.471], [7.28, 0.001, 1.73], [1.361, 1.466, 13.411], [9.504, 7.137, 11.983], [2.105, 13.106, 4.942], [3.47, 8.012, 2.345], [6.149, 5.978, 0.622], [2.119, 10.734, 13.885], [10.535, 5.23, 8.7], [8.685, 3.855, 5.832], [7.22, 9.802, 9.765], [0.98, 0.583, 8.882], [3.091, 4.079, 10.564], [11.431, 1.544, 7.748], [11.381, 5.512, 3.485], [10.191, 4.029, 0.232], [13.271, 12.496, 12.472], [5.136, 7.922, 6.237], [5.617, 2.787, 8.332], [5.196, 11.658, 6.418], [8.09, 10.487, 3.973], [4.074, 8.168, 12.002], [2.915, 2.713, 6.604]], "Te": [[8.778, 12.217, 7.398], [13.12, 2.099, 2.06], [6.843, 2.916, 12.23], [13.428, 8.161, 12.498], [6.451, 6.071, 9.899], [11.405, 9.55, 9.295], [7.084, 10.179, 13.6], [13.002, 4.335, 11.864], [0.195, 4.504, 7.588], [4.431, 11.611, 2.381], [3.783, 11.594, 9.842], [2.258, 6.989, 8.726], [10.002, 0.061, 4.689], [9.544, 8.002, 1.543], [13.486, 8.142, 2.333], [1.862, 5.463, 0.53], [10.915, 12.207, 1.802], [1.693, 5.3, 4.037], [10.627, 1.202, 10.781]]}}, "run_times": ["melt and quench on a learned NEP in LAMMPS, and an anneal on PET-MAD-S 1.6, 6 runs (95 to 101 atoms): 986 to 1,119 s each on 4 vCPUs (AMD EPYC).", "r²SCAN+rVV10 relaxation in VASP, 6 runs (95 to 101 atoms): 475 to 1,009 s each on 16 vCPUs (AMD EPYC).", "r²SCAN response to a field in VASP, 2 runs (95 to 101 atoms): 1,806 to 2,354 s each on 16 vCPUs (AMD EPYC).", "r²SCAN+rVV10 force constants in VASP, 2 runs (95 to 101 atoms): 493 to 784 s each on 16 vCPUs (AMD EPYC, Intel Xeon).", "r²SCAN+rVV10 elastic constants in VASP, 6 runs (95 to 101 atoms): 633 to 2,780 s each on 16 vCPUs (AMD EPYC, Intel Xeon).", "HSE06 levels in VASP, 4 runs (95 to 101 atoms): 131 to 185 s each on 16 vCPUs (AMD EPYC).", "r²SCAN optical spectrum in VASP, 4 runs (95 to 101 atoms): 354 to 544 s each on 16 vCPUs (AMD EPYC).", "r²SCAN response to a field in VASP, with no result, 2 runs: 88 to 4,293 s each on 16 vCPUs (AMD EPYC)."]}